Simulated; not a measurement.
{"series": "Binding of F⁻, to give Ta(V) with n × fluoride, at a net charge of +5 − n", "what_changes": "the number of ligands, n", "about": "These values are gathered from the members' own records, and the series may have further members that aren't given here. A pair of members is compared in the methods that have both. The methods disagree on it if two put it in opposite orders, each by more than any stated margin, and it's otherwise too close to tell if one is within that margin. Signs are counted likewise. A percentage is null where the mean size is within the margin. Agreement between methods doesn't show that they're right.", "quantities": [{"quantity": "log₁₀ K of binding, with 12 outer waters", "methods_and_checks": ["Single points in def2-TZVPD and SMD water, with any CCSD(T) in a local approximation (DLPNO) and near its basis limit, on B3LYP-D4's structures and vibrations of the lowest forms that a learned potential proposed, at 25 °C. Any CCSD(T) has ωB97M-V's outer waters. All methods share their arrangements, which scatter by about 6 kJ/mol a solute, so small differences between members may be chance. Against 553 binding constants that were measured, or follow from measured constants, ωB97M-V's values with 12 outer waters were 2.5 powers of ten off on average (50% of their mean size), with a mean error of +1.8. The other methods' average misses were: PBE0-D3(BJ) 3.3, r²SCAN-D4 2.9, CCSD(T) 2.5 (on 131). Between like-charged cases that differ only in the ion or the ligand, the 2741 changes were off by 67% of their measured mean size, and 92% of the 1754 of a power of ten or more had the right sign. Within one oxidation state, the 2708 changes were off by 67% of their measured mean size, and 92% of the 1736 of a power of ten or more had the right sign. The check of ωB97M-V, whose marks were 2 powers of ten, 50% and 85%, was missed.", "The local approximation can err more for a metal's oxo ions than for other species. On seven such reactions it was within 0.04 eV of canonical CCSD(T) for four, and off by 1.0, 2.2 and 2.3 powers of ten for the rest, the last being for HMnO₄'s pKa with no outer waters, which it puts at −2.0 against the canonical −4.3 (about 50% off)."], "members": [{"member": "n = 6", "note": "[TaF₅(H₂O)₂] + F⁻ ⇌ [TaF₆]⁻ + 2 H₂O.", "ωB97M-V": 5.5, "PBE0-D3(BJ)": 6.4, "r²SCAN-D4": 3.7, "CCSD(T)": 7.7}, {"member": "n = 7", "note": "[TaF₆]⁻ + F⁻ ⇌ [TaF₇]²⁻.", "ωB97M-V": 3.0, "PBE0-D3(BJ)": -0.3, "r²SCAN-D4": 2.4, "CCSD(T)": 2.7}], "agreement": {"margin": 0.5, "all methods": {"on_each_member's_sign": {"agree": 1, "disagree": 0, "too_close_to_tell": 1}, "on_each_pair's_order": {"agree": 1, "disagree": 0}}, "PBE0-D3(BJ) against ωB97M-V": {"on_each_member's_sign": {"agree": 1, "disagree": 0, "too_close_to_tell": 1}, "on_each_pair's_order": {"agree": 1, "disagree": 0}, "mean_difference": -1.2, "mean_absolute_difference_as_percent_of_the_mean_size": 49.4, "mean_absolute_difference_in_changes_between_members_as_percent_of_their_mean_size": 168.0}, "r²SCAN-D4 against ωB97M-V": {"on_each_member's_sign": {"agree": 2, "disagree": 0}, "on_each_pair's_order": {"agree": 1, "disagree": 0}, "mean_difference": -1.2, "mean_absolute_difference_as_percent_of_the_mean_size": 28.2, "mean_absolute_difference_in_changes_between_members_as_percent_of_their_mean_size": 48.0}, "CCSD(T) against ωB97M-V": {"on_each_member's_sign": {"agree": 2, "disagree": 0}, "on_each_pair's_order": {"agree": 1, "disagree": 0}, "mean_difference": 0.95, "mean_absolute_difference_as_percent_of_the_mean_size": 29.4, "mean_absolute_difference_in_changes_between_members_as_percent_of_their_mean_size": 100.0}}}, {"quantity": "log₁₀ K of binding, with no outer waters", "methods_and_checks": ["Single points in def2-TZVPD and SMD water, with any CCSD(T) in a local approximation (DLPNO) and near its basis limit, on B3LYP-D4's structures and vibrations of the lowest forms that a learned potential proposed, at 25 °C. Each species' form was chosen by ωB97M-V, allowing for outer waters, and so needn't be its lowest without them, or in another method. Against 553 binding constants that were measured, or follow from measured constants, ωB97M-V's values with no outer waters were 9.3 powers of ten off on average (185% of their mean size), with a mean error of +9.3. The other methods' average misses were: PBE0-D3(BJ) 10.0, r²SCAN-D4 10.1, LC-ωPBE-D3(BJ) 10.4, CCSD(T) 9.1 (on 188). Between like-charged cases that differ only in the ion or the ligand, the 2741 changes were off by 121% of their measured mean size, and 93% of the 1754 of a power of ten or more had the right sign. Within one oxidation state, the 2708 changes were off by 120% of their measured mean size, and 93% of the 1736 of a power of ten or more had the right sign. The check of ωB97M-V, whose marks were 2 powers of ten, 50% and 85%, was missed.", "The local approximation can err more for a metal's oxo ions than for other species. On seven such reactions it was within 0.04 eV of canonical CCSD(T) for four, and off by 1.0, 2.2 and 2.3 powers of ten for the rest, the last being for HMnO₄'s pKa with no outer waters, which it puts at −2.0 against the canonical −4.3 (about 50% off)."], "members": [{"member": "n = 6", "note": "[TaF₅(H₂O)₂] + F⁻ ⇌ [TaF₆]⁻ + 2 H₂O.", "ωB97M-V": 29.8, "PBE0-D3(BJ)": 30.7, "r²SCAN-D4": 30.1, "LC-ωPBE-D3(BJ)": 30.7, "CCSD(T)": 32.1}, {"member": "n = 7", "note": "[TaF₆]⁻ + F⁻ ⇌ [TaF₇]²⁻.", "ωB97M-V": 8.5, "PBE0-D3(BJ)": 7.3, "r²SCAN-D4": 9.6, "LC-ωPBE-D3(BJ)": 6.4, "CCSD(T)": 8.2}], "agreement": {"margin": 0.5, "all methods": {"on_each_member's_sign": {"agree": 2, "disagree": 0}, "on_each_pair's_order": {"agree": 1, "disagree": 0}}, "PBE0-D3(BJ) against ωB97M-V": {"on_each_member's_sign": {"agree": 2, "disagree": 0}, "on_each_pair's_order": {"agree": 1, "disagree": 0}, "mean_difference": -0.15, "mean_absolute_difference_as_percent_of_the_mean_size": 5.5, "mean_absolute_difference_in_changes_between_members_as_percent_of_their_mean_size": 9.9}, "r²SCAN-D4 against ωB97M-V": {"on_each_member's_sign": {"agree": 2, "disagree": 0}, "on_each_pair's_order": {"agree": 1, "disagree": 0}, "mean_difference": 0.7, "mean_absolute_difference_as_percent_of_the_mean_size": 3.7, "mean_absolute_difference_in_changes_between_members_as_percent_of_their_mean_size": 3.8}, "LC-ωPBE-D3(BJ) against ωB97M-V": {"on_each_member's_sign": {"agree": 2, "disagree": 0}, "on_each_pair's_order": {"agree": 1, "disagree": 0}, "mean_difference": -0.6, "mean_absolute_difference_as_percent_of_the_mean_size": 7.8, "mean_absolute_difference_in_changes_between_members_as_percent_of_their_mean_size": 14.1}, "CCSD(T) against ωB97M-V": {"on_each_member's_sign": {"agree": 2, "disagree": 0}, "on_each_pair's_order": {"agree": 1, "disagree": 0}, "mean_difference": 1.0, "mean_absolute_difference_as_percent_of_the_mean_size": 6.8, "mean_absolute_difference_in_changes_between_members_as_percent_of_their_mean_size": 12.2}}}, {"quantity": "the product's shortest bond from the centre to that ligand, in Å", "methods_and_checks": ["B3LYP-D4 in C-PCM water, with no outer waters. Each species' form was chosen by ωB97M-V, allowing for outer waters, and so needn't be its lowest without them, or in another method."], "members": [{"member": "n = 6", "note": "In [TaF₆]⁻.", "B3LYP-D4": 1.926}, {"member": "n = 7", "note": "In [TaF₇]²⁻.", "B3LYP-D4": 1.975}]}]}